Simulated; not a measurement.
{"step": "Si• + HF → Si–F + H", "site": "a dangling bond on Si, backed by three O", "place": "4.3 Å into the amorphous SiO₂ from interface 2, Si(110) under SiO₂", "stack": "SiO₂ on Si(110)", "series": ["a molecule that passivates one dangling bond and frees an H atom (at H127, a dangling bond on Si, backed by three O) in a stack of SiO₂ on Si(110), by the molecule", "the step X• + HF → X–F + H (X is the site's own atom), at the dangling bonds in a stack of SiO₂ on Si(110)", "X• + HF → X–F + H (X is the site's own atom), at the dangling bond that H127 leaves in a stack of SiO₂ on Si(110), and in stacks of the same bonding, by the channel's share of Ge"], "model": "The clean cell has 231 atoms and is 10.9 × 11.5 Å in the plane. It repeats 19 Å of Si and 12 Å of amorphous SiO₂, with no vacuum. In the plane the Si has r²SCAN's lattice constant (a = 5.444 Å). The film is one small, fully bonded network of about 2.3 g/cm³, which stands in for the glass. The channel's atoms with one, two and three bonds to O number 10, 1 and 0 at interface 1, and 10, 0 and 0 at interface 2. The cell is one of 48 networks that were annealed by switching bonds under a model of springs, with six H atoms on chosen sorts of site. The learned potential PET-MAD relaxed the lowest, and r²SCAN chose among eight for a low energy, a clean gap, a small field in the channel and a usual density. The cell was aged until 47 anneals and pushes with PET-MAD proposed nothing that r²SCAN put 0.01 eV lower. r²SCAN then relaxed its atoms and its period. A real interface has many local structures, and this is only one.", "method": "Plane-wave PAW DFT in our DFT code, with waves that fade out about a cutoff of 510 eV and end at 561, the one k-point (¼, ¼, ¼) and 0.01 eV of Gaussian smearing. A model of springs sketched routes for this step, with its possible partners and the sides from which they meet. A learned potential followed those, and proposed 4 routes. The meta-GGA r²SCAN took a single point at each one's top, and relaxed the ends of each, with all atoms free in a fixed lattice. It ran a climbing-image nudged elastic band of five inner images on 3 of them, and the one with about the lowest top is given, with a preference for the named bonds and for low ends. That path dipped under an end, so it was run again from the dip. The screened hybrid HSE06 then relaxed that route's ends and band again. The values in the double range-separated hybrid HISS and the long-range corrected hybrid LC-ωPBE are single points on HSE06's structures. The values in r²SCAN+rVV10 and the GGA RPBE are single points on r²SCAN's structures. The periodic images of each stage's fitted dipole are removed by this study's own model of layered dielectrics. Every functional's start, top and end were solved with a search for lower electronic states. This is one step at one site of one model, and another mechanism can be lower. The energies have no vibrations, tunnelling or temperature.", "known_errors": "Against 10 measured activation energies of H₂'s reaction with dangling bonds and of the H's loss, with zero-point terms, HSE06 was 0.35 eV off on average (16% of their size). That missed our marks, but beat predicting no change between like cases. The others' mean misses were: HISS 0.36 eV (17%), r²SCAN 0.39 eV (18%). At the Si and Ge of a channel, its barriers counted from H₂ in the gas were on average 0.33 eV too low (21%), and its energies to free an H atom 0.48 eV too high (18%). Some of the measured barriers count from H₂ dissolved in the oxide, which could move that first error by 0.1 eV (6%) either way. Those are all in Si, SiGe, SiC or SiO₂, and no other material's, passivant's or step's energy was checked. In 162 cases drawn at random, a wider search from another seed found a top over 0.1 eV lower in r²SCAN for 11, by up to 1.05 eV (65% of its barrier). In 124 cases, VASP's r²SCAN barrier on the same structures differed by 0.01 eV on average (0.9%). A site alone was relaxed once from the clean stack's structure, with no search for lower forms. ", "notes": ["In HSE06 and r²SCAN the H that is given off ends bonded to O164, and not as a free atom.", "In HSE06 and r²SCAN an atom over 5 Å away moves by over 0.4 Å between the ends, so the energies may include a change in the stack itself.", "In r²SCAN another route's start, with the reactants placed otherwise, lies 0.16 eV under this one's, so the barrier from there is that much higher.", "In HSE06, HISS, LC-ωPBE, r²SCAN, r²SCAN+rVV10 and RPBE the end has an electron in the stack's own bands, or on atoms further from the site. Its energy then may depend on this thin cell, so no barrier or reaction energy uses it."], "conventions": "The reaction energy is the end's less the start's. Each is this route's own local minimum, with the reactants or the products side by side, and their lowest form can lie well under it. Atoms keep their numbers in the clean stack, but for added ones and the site's own H, which follow those, and z runs across the layers. Each near atom is given in one periodic image, so a bond may cross the cell's edge. An IAO charge is an atom's charge in our DFT code's intrinsic atomic orbitals.", "bonds_in_HSE06": {"broken": ["F232–H233"], "formed": ["Si126–F232", "O164–H233"]}, "barrier_eV": {"HSE06": 0.37, "HISS": 0.54, "LC-ωPBE": 0.64, "r²SCAN": 0.26, "r²SCAN+rVV10": 0.25, "RPBE": 0.07}, "eV over the neutral dangling bond alone and HF in the gas": {"start": {"HSE06": 0.24, "HISS": 0.22, "LC-ωPBE": 0.25, "r²SCAN": 0.06, "r²SCAN+rVV10": -0.09, "RPBE": 0.57}, "top": {"HSE06": 0.6, "HISS": 0.76, "LC-ωPBE": 0.9, "r²SCAN": 0.32, "r²SCAN+rVV10": 0.16, "RPBE": 0.64}}, "eV over the neutral passivated site alone and a free H atom": {"start": {"HSE06": 1.2, "HISS": 1.34, "LC-ωPBE": 1.29, "r²SCAN": 1.09, "r²SCAN+rVV10": 1.01, "RPBE": 1.15}, "top": {"HSE06": 1.56, "HISS": 1.88, "LC-ωPBE": 1.93, "r²SCAN": 1.35, "r²SCAN+rVV10": 1.26, "RPBE": 1.22}}, "reaction_energy_between_the_separated_parts_eV": {"HSE06": -0.96, "HISS": -1.12, "LC-ωPBE": -1.04, "r²SCAN": -1.03, "r²SCAN+rVV10": -1.1, "RPBE": -0.58}, "agreement_of_the_functionals": {"spread_of_the_barrier": "0.57 eV, or 154% of HSE06's barrier"}, "paths": {"HSE06": {"distance_along_it_angstrom": [0.0, 0.45, 0.87, 1.36, 1.77, 2.25, 2.68], "uncorrected_energy_eV": [0.0, 0.05, 0.37, -0.87, -1.43, -1.48, -1.5], "lengths_angstrom": {"Si126–F232": [2.51, 2.38, 2.07, 1.71, 1.62, 1.62, 1.61], "O164–H233": [1.73, 1.57, 1.45, 1.12, 0.99, 0.99, 0.99], "F232–H233": [0.94, 0.95, 1.0, 1.33, 1.61, 1.62, 1.63]}}, "r²SCAN": {"distance_along_it_angstrom": [0.0, 0.49, 0.98, 1.46, 1.92, 2.65, 2.67], "uncorrected_energy_eV": [0.0, 0.01, 0.04, 0.26, -0.75, -1.44, -1.44], "lengths_angstrom": {"Si126–F232": [2.51, 2.49, 2.37, 2.06, 1.73, 1.62, 1.62], "O164–H233": [1.77, 1.76, 1.61, 1.44, 1.15, 0.99, 0.99], "F232–H233": [0.94, 0.94, 0.96, 1.01, 1.3, 1.62, 1.62]}}}, "hydrogen's_vibrations_in_r²SCAN": {"moving_atoms_with_all_others_held": ["H233"], "harmonic_modes_per_cm": {"start": [632, 716, 3497], "top": [993, 1083, 2254], "end": [605, 1207, 3149]}, "note": "The top's unstable mode needs atoms that are held here, so it isn't among these, and the top's zero-point term keeps a mode too many.", "zero_point_energy_to_add_eV": {"barrier": {"H": -0.032, "D": -0.023}, "reverse_barrier": {"H": -0.039, "D": -0.028}, "reaction_energy": {"H": 0.007, "D": 0.005}}}, "rates": {"about": "Estimates as (kT/h) exp(−barrier/kT), with any zero-point term above, and with no entropy or tunnelling. They are for atoms that already lie as at that end, so the supply of a reactant isn't in them. A barrier under 0.15 eV has none, nor has a path with no top between its ends, or an end that is held or that lies over a dip. The isotope ratio is from the harmonic partition functions of the modes above. An error of 0.1 eV is a factor of 18 at 125 °C, and of 6 at 400 °C.", "forward at 125 °C": {"log10_per_second": {"HSE06": 8.6, "HISS": 6.5, "LC-ωPBE": 5.2, "r²SCAN": 10.0, "r²SCAN+rVV10": 10.2}, "spread_in_decades": 5.0, "rate_over_that_with_D_for_every_moving_H": 1.5}, "forward at 400 °C": {"log10_per_second": {"HSE06": 10.6, "HISS": 9.3, "LC-ωPBE": 8.6, "r²SCAN": 11.4, "r²SCAN+rVV10": 11.5}, "spread_in_decades": 2.9, "rate_over_that_with_D_for_every_moving_H": 1.3}}, "electrons_in_HSE06": {"gap of Si, eV": 1.13, "start": {"iao_charges": {"F232": -0.47, "H233": 0.46, "Si126": 1.39}, "hirshfeld_spins": {"Si126": 0.61}, "localised orbitals over the valence edge of Si": [{"eV": 0.03, "spin": "up", "filling": 1.0, "largest_shares": {"Si126": 0.54, "O204": 0.11, "F232": 0.1, "O172": 0.08}}]}, "top": {"iao_charges": {"F232": -0.43, "H233": 0.44, "Si126": 1.57}, "hirshfeld_spins": {"Si126": 0.31, "F232": 0.08, "O204": 0.06}, "localised orbitals over the valence edge of Si": [{"eV": 1.54, "spin": "up", "filling": 0.8, "largest_shares": {"Si126": 0.31, "F232": 0.1, "O204": 0.09}}]}, "end": {"iao_charges": {"F232": -0.52, "H233": 0.44, "Si126": 1.91}, "hirshfeld_spins": {"Si44": 0.02, "Si38": 0.01, "Si40": 0.01, "Si45": 0.01}}}, "ends_in_HSE06": {"start": [{"atom": "F232", "bonds_angstrom": {"H233": 0.94}}, {"atom": "H233", "bonds_angstrom": {"F232": 0.94}}, {"atom": "Si126", "bonds_angstrom": {"O208": 1.612, "O172": 1.631, "O204": 1.649}, "bond_angles_degrees": [104.4, 105.6, 111.9]}], "end": [{"atom": "F232", "bonds_angstrom": {"Si126": 1.614}}, {"atom": "H233", "bonds_angstrom": {"O164": 0.988}}, {"atom": "Si126", "bonds_angstrom": {"O208": 1.576, "O172": 1.591, "O204": 1.601, "F232": 1.614}, "bond_angles_degrees": [103.9, 108.1, 108.5, 111.0, 111.1, 113.8]}]}, "near_atoms_in_HSE06_angstrom": {"start": {"H233": [-0.42, 0.13, -0.1], "F232": [-1.22, -0.36, -0.19], "O164": [0.95, 0.96, 0.56], "Si145": [0.35, 1.55, 1.98], "O218": [-1.19, 1.11, 2.1], "Si126": [-0.2, -2.65, -0.19], "Si149": [2.31, 1.58, -0.13], "O172": [0.39, -2.68, 1.33], "O206": [-1.82, 1.46, -2.09], "O201": [2.93, 0.65, -1.3], "O212": [2.75, -1.43, 1.49], "O208": [-1.71, -3.18, -0.05], "O231": [1.22, 1.07, 3.26], "O185": [0.36, 3.14, 1.88], "O214": [1.92, 3.02, -0.74], "Si135": [-2.33, 0.25, 2.84], "Si143": [1.83, -2.66, 2.02], "O196": [-3.36, -0.3, 1.74], "O213": [3.31, 1.72, 1.13], "O204": [0.57, -3.75, -1.16], "O194": [-0.08, -2.34, -3.27], "O162": [-3.94, 0.83, -0.61], "Si158": [-3.28, 1.94, -1.57], "Si151": [-4.48, 0.43, 0.84], "Si139": [0.15, -3.82, -2.72], "Si147": [-2.98, -4.13, 0.13], "O210": [-1.26, -4.6, -2.91]}, "top, those over 0.1 Å from the start": {"H233": [0.0, 0.0, 0.0], "F232": [-0.72, -0.63, -0.27], "O172": [0.39, -2.58, 1.3]}, "end, those over 0.1 Å from the start": {"H233": [0.51, 0.17, 0.11], "F232": [-0.28, -1.1, -0.53], "O218": [-1.21, 0.99, 1.96], "Si126": [-0.29, -2.65, -0.08], "Si149": [2.39, 1.64, -0.19], "O208": [-1.79, -3.12, 0.01], "O185": [0.29, 3.11, 1.74], "O204": [0.51, -3.5, -1.18], "O194": [-0.13, -2.26, -3.33], "Si139": [0.1, -3.72, -2.74], "O210": [-1.3, -4.51, -2.86]}}, "other_routes_in_r²SCAN": ["Its top lies 0.18 eV over the given one's.", "Its top lies 0.31 eV over the given one's."], "run_times": ["r²SCAN relaxation in our DFT code (231 atoms): 48 s on 16 vCPUs (AMD EPYC).", "r²SCAN single point with a search for lower states in our DFT code, 6 runs (230 to 232 atoms): 91 to 1,443 s each on 16 vCPUs (AMD EPYC, Intel Xeon).", "sketches of the reaction's routes from a model of springs: 5 s on 2 vCPUs (Intel Xeon).", "searches for saddles and their ends with a learned potential, and not DFT (232 atoms): 101 s on one shared H100.", "r²SCAN single point in our DFT code, 4 runs (232 atoms): 56 to 170 s each on 16 vCPUs (AMD EPYC, Intel Xeon).", "r²SCAN relaxation of a reaction's end in our DFT code, 12 runs (230 to 232 atoms): 86 to 820 s each on 16 vCPUs (AMD EPYC, AMD EPYC 9755, Intel Xeon, Intel Xeon 6975P-C).", "r²SCAN elastic band in our DFT code, 4 runs (232 atoms): 3,513 to 6,016 s each on 16 vCPUs (Intel Xeon).", "HSE06 relaxation in our DFT code (231 atoms): 241 s on 16 vCPUs (AMD EPYC).", "HSE06 single point with a search for lower states in our DFT code, 6 runs (230 to 232 atoms): 28 to 66 s each on one H100.", "HSE06 relaxation of a reaction's end in our DFT code, 3 runs (231 to 232 atoms): 15 to 23 s each on one H100.", "HSE06 elastic band in our DFT code (232 atoms): 444 s on one H100.", "HSE06 relaxation of a reaction's end in our DFT code (230 atoms): 20 s on one H200.", "HISS single point with a search for lower states in our DFT code, 5 runs (231 to 232 atoms): 45 to 120 s each on one H100.", "HISS single point with a search for lower states in our DFT code (230 atoms): 45 s on one H200.", "RPBE single point with a search for lower states in our DFT code, 6 runs (230 to 232 atoms): 56 to 487 s each on 16 vCPUs (AMD EPYC, AMD EPYC 9755, Intel Xeon).", "r²SCAN+rVV10 single point with a search for lower states in our DFT code, 6 runs (230 to 232 atoms): 77 to 960 s each on 16 vCPUs (AMD EPYC, Intel Xeon).", "LC-ωPBE single point with a search for lower states in our DFT code, 5 runs (231 to 232 atoms): 66 to 125 s each on one H100.", "LC-ωPBE single point with a search for lower states in our DFT code (230 atoms): 64 s on one H200.", "r²SCAN displacements of hydrogen in our DFT code, 3 runs (232 atoms): 481 to 728 s each on 16 vCPUs (AMD EPYC 9755, Intel Xeon, Intel Xeon 6975P-C)."]}